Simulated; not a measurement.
{"formula": "TbRh2Ge2", "space_group": "I4/mmm", "property": "plasma frequency and Fermi velocity", "method": {"name": "r²SCAN", "program": "Our DFT code and BoltzTraP2 26.3.1", "known_error": "In our tests on 28 metals, its plasma frequencies missed the measured ones by 13% in the median and were mostly too high, most of all in the magnets Fe and FeSn, at 1.7 and 2.6 times the measured."}, "notes": ["BoltzTraP2 interpolated the bands from 210 irreducible k-points. The sums over the Fermi surface are at 300 K, without spin–orbit coupling. The plasma frequency is Drude's, unscreened. All electrons are taken to have one mean free path λ, which isn't calculated. Correlations that make electrons heavier are left out.", "The remaining notes are on the crystal's structure and ground state.", "Tb is calculated as trivalent, with its 4f electrons held in the core, so their moment and levels are left out. Its PAW file is pslibrary's, regenerated with an added f projector that was set by agreement with VASP."], "caution": "The crystal's structure or ground state is in some doubt; see the notes after the results.", "values": {"plasma_frequency_eV": 4.06, "rms_fermi_velocity_1e5_m_per_s": 4.59, "resistivity_times_mean_free_path_1e-16_ohm_m2": 16.2, "lowest_plasma_frequency_eV": 3.41, "highest_plasma_frequency_eV": 5.11, "resistivity_times_mean_free_path_along_best_axis_1e-16_ohm_m2": 11.2, "resistivity_times_mean_free_path_along_worst_axis_1e-16_ohm_m2": 20.9}, "structure": {"cell": {"a": 4.109, "c": 10.305}, "sites": [["Tb", "2a", 0, 0, 0], ["Rh", "4d", 0, 0.5, 0.25], ["Ge", "4e", 0, 0, 0.3779]], "relaxed_in": "r²SCAN", "starting_structure": "a measured one from the Crystallography Open Database"}, "ground_state": {"method": "r²SCAN", "program": "our DFT code", "energy_above_hull_meV_per_atom": 0, "magnetic_order_without_4f_moments": "none"}, "notes_on_the_results": {"notes": ["The plasma frequency is 3.41 eV in the ab plane and 5.11 along c, with a root mean square of 4.06. On their own k-mesh, these sums have 0.52 states per eV and atom at the Fermi level.", "The resistivity times λ is 20.9 × 10⁻¹⁶ Ω m² in the ab plane and 11.2 along c, with a harmonic mean of 16.2.", "The remaining notes are on the crystal's structure and ground state.", "Learned potentials relaxed some other structures of this formula and put them higher, and DFT didn't calculate them, so one may still be lower."]}, "run_times": {"this_property": ["Our DFT code, r²SCAN single point with band energies, 3 runs (5 atoms, 512 k-points): from 13 s (bands at 89 k-points) to 21 s (bands at 320 k-points) on 4 vCPUs (AMD EPYC), summing to 52 s.", "BoltzTraP2, band interpolation and Boltzmann transport, 2 runs (5 atoms, 3 bands): 6 s (89 irreducible k-points) and 6 s (210 irreducible k-points) on 4 vCPUs (Intel Xeon).", "Together these used 4.3 vCPU-minutes."]}}